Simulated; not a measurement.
{"material": "monolayer h-BN on Hf(10-10)", "family": "monolayer boron nitride on conductors", "design": {"channel": "h-BN", "contact": "Hf", "face": "(10-10)"}, "system": "monolayer h-BN on Hf(10-10)", "channel": "h-BN", "contact": "Hf", "contact_structure": "hcp", "contact_face": "(10-10)", "method": "One unstrained sheet on a slab of the contact, relaxed in r²SCAN+rVV10 by our DFT code, with 0.1 eV of Gaussian smearing, from a structure that the learned potential PET-MAD had chosen and relaxed. The free sheet's HSE06 band edges, with spin–orbit shifts from r²SCAN in VASP, are placed by the electrostatic potential at the sheet's innermost atoms. The values are the cells' weighted mean.", "check_against_measurements": {"summary": "Against published spectra on nine clean conductors (graphite, and faces of Cu, Ni, Pt, Ir, Rh and Ru, such as those of Fernandez et al.), the hole barriers were all too low, by 0.49 eV on average. The change from one contact to another was 0.40 eV off (root mean square), against 0.93 for predicting no change, or 0.39 against 0.52 without Ni. Rh counts at the upper of its two bands, and Ru at an upper band that was read by eye from a figure of Brugger et al. (2008). With the value that they state, the change is 1.14 eV off, against 1.44. A tenth measured contact gave no result. The other properties, the metallic compounds and the layered conductors but graphite weren't compared. These figures are from single relaxations, with no second start close to the contact.", "properties": {"hole barrier": {"bar": "missed, with an error in a change of 1.14 eV if Ru counts at its source's own value, against a bar of 0.40 and 1.44 for predicting no change, though the least resolved change rests on the 0.40 eV that its upper band gives", "least_change_taken_as_resolved": "0.4 eV"}}}, "known_limit": "A grown sheet's large moiré, with its tightly and loosely bound regions, isn't represented. Free h-BN's calculated conduction edge lies at Γ and near the vacuum level, so it is probably a diffuse state outside the sheet, which a contact would move. It was shifted rigidly all the same. The barrier to the sheet's own band at K is about 0.5 eV higher.", "limits": "This is an ideal, clean and static contact to an undoped sheet, unlike a metal that is evaporated straight onto one. The free sheet's edges are moved rigidly, which leaves out the contact's screening of the gap and the mixing of their states. Barriers read from transistors can be far lower. Only pure Fe, Co and Ni have spin, and no charge density wave is looked for, though a contact's free top layer can relax into one. The sheet can shift one thin slab's work function by up to about 0.3 eV.", "caution": "Some of these results are doubtful; see the notes after them.", "definitions": "The electron barrier is the sheet's conduction edge less the Fermi level, and the hole barrier the Fermi level less its valence edge. The spacing is between the two facing planes of atoms. The work of separation parts the two without letting either relax.", "free_sheet": {"structure": "honeycomb", "lattice_A": [2.499, 2.499], "ionisation_energy_eV": 6.576, "electron_affinity_eV": 0.955}, "values": {"electron_barrier_eV": 1.865, "hole_barrier_eV": 3.756, "work_function_of_slab_underside_eV": 3.985, "vacuum_level_change_on_adding_sheet_eV": -0.81, "rigid_work_of_separation_J_per_m2": 1.244, "spacing_between_outer_planes_A": 2.406}, "cells": [{"contact_thickness": "8 planes", "contact_strains": [0.0193, -0.0057], "area_A2": 64.92, "weight": 0.5, "values": {"electron_barrier_eV": 1.866, "hole_barrier_eV": 3.754, "work_function_of_slab_underside_eV": 3.989, "vacuum_level_change_on_adding_sheet_eV": -0.811, "rigid_work_of_separation_J_per_m2": 1.24, "spacing_between_outer_planes_A": 2.406}, "largest_force_eV_per_A": 0.021, "structure_from_learned_potential": {"cell_A": [[-4.999, 0.0, 0.0], [0.0, -12.987, 0.0], [0.0, 0.0, 26.955]], "symbols": ["B", "N", "B", "N", "B", "N", "B", "N", "B", "N", "B", "N", "B", "N", "B", "N", "B", "N", "B", "N", "B", "N", "B", "N", "Hf", "Hf", "Hf", "Hf", "Hf", "Hf", "Hf", "Hf", "Hf", "Hf", "Hf", "Hf", "Hf", "Hf", "Hf", "Hf", "Hf", "Hf", "Hf", "Hf", "Hf", "Hf", "Hf", "Hf", "Hf", "Hf", "Hf", "Hf", "Hf", "Hf", "Hf", "Hf"], "positions_A": [[-4.99, -16.135, 19.947], [-4.99, -14.69, 19.93], [-2.491, -16.134, 19.952], [-2.491, -14.695, 19.955], [-3.736, -13.973, 19.941], [-3.738, -12.529, 19.926], [-4.989, -11.807, 19.913], [-4.988, -10.362, 19.891], [-1.245, -13.973, 19.94], [-1.241, -12.529, 19.923], [-2.489, -11.805, 19.936], [-2.489, -10.366, 19.937], [-3.735, -9.642, 19.927], [-3.738, -8.198, 19.939], [-4.989, -7.478, 19.912], [-4.99, -6.032, 19.861], [-1.244, -9.642, 19.929], [-1.241, -8.198, 19.942], [-2.49, -7.476, 19.941], [-2.491, -6.035, 19.909], [-3.737, -5.313, 19.901], [-3.738, -3.87, 19.934], [-1.245, -5.312, 19.9], [-1.244, -3.87, 19.931], [0.009, 0.015, 15.99], [0.013, -3.244, 15.995], [0.012, -6.485, 16.006], [0.004, -9.746, 16.002], [-2.496, -11.354, 15.138], [-2.494, -1.617, 15.147], [-2.492, -4.866, 15.149], [-2.495, -8.111, 15.133], [0.0, -11.364, 13.344], [0.0, -1.623, 13.344], [0.0, -4.87, 13.344], [0.0, -8.117, 13.344], [-2.499, -9.74, 12.427], [-2.499, 0.0, 12.427], [-2.499, -3.247, 12.427], [-2.499, -6.494, 12.427], [0.0, -9.74, 10.575], [0.0, -12.987, 10.575], [0.0, -3.247, 10.575], [0.0, -6.494, 10.575], [-2.499, -8.117, 9.666], [-2.499, -11.364, 9.666], [-2.499, -1.623, 9.666], [-2.499, -4.87, 9.666], [0.0, -8.117, 7.868], [0.0, -11.364, 7.868], [0.0, -1.623, 7.868], [0.0, -4.87, 7.868], [-2.499, -6.494, 7.0], [-2.499, -9.74, 7.0], [-2.499, -12.987, 7.0], [-2.499, -3.247, 7.0]]}, "structure_after_dft": {"cell_A": [[-4.999, 0.0, 0.0], [0.0, -12.987, 0.0], [0.0, 0.0, 26.955]], "symbols": ["B", "N", "B", "N", "B", "N", "B", "N", "B", "N", "B", "N", "B", "N", "B", "N", "B", "N", "B", "N", "B", "N", "B", "N", "Hf", "Hf", "Hf", "Hf", "Hf", "Hf", "Hf", "Hf", "Hf", "Hf", "Hf", "Hf", "Hf", "Hf", "Hf", "Hf", "Hf", "Hf", "Hf", "Hf", "Hf", "Hf", "Hf", "Hf", "Hf", "Hf", "Hf", "Hf", "Hf", "Hf", "Hf", "Hf"], "positions_A": [[-4.999, -15.715, 19.095], [-4.999, -14.265, 19.146], [-2.499, -15.715, 18.973], [-2.499, -14.303, 19.26], [-3.73, -13.554, 19.21], [-3.746, -12.122, 19.148], [-4.999, -11.355, 18.859], [-4.999, -9.886, 19.111], [-1.268, -13.554, 19.21], [-1.253, -12.122, 19.147], [-2.499, -11.394, 19.215], [-2.499, -9.95, 19.38], [-3.734, -9.197, 19.332], [-3.738, -7.756, 19.405], [-4.999, -7.052, 19.307], [-4.999, -5.677, 18.92], [-1.264, -9.197, 19.332], [-1.26, -7.756, 19.405], [-2.499, -7.02, 19.231], [-2.499, -5.634, 18.846], [-3.757, -4.919, 18.6], [-3.768, -3.443, 18.882], [-1.242, -4.919, 18.6], [-1.23, -3.443, 18.882], [-0.0, 0.174, 16.811], [0.001, -3.345, 16.661], [-0.0, -6.367, 16.677], [-0.0, -9.857, 16.641], [-2.5, -11.393, 15.673], [-2.499, -1.618, 15.67], [-2.499, -4.942, 15.959], [-2.5, -8.12, 15.635], [0.0, -11.364, 13.96], [0.0, -1.623, 13.96], [0.0, -4.87, 13.96], [0.0, -8.117, 13.96], [-2.499, -9.74, 13.043], [-2.499, 0.0, 13.043], [-2.499, -3.247, 13.043], [-2.499, -6.494, 13.043], [0.0, -9.74, 11.21], [0.0, -12.987, 11.21], [0.0, -3.247, 11.21], [0.0, -6.494, 11.21], [-2.499, -8.117, 10.301], [-2.499, -11.364, 10.301], [-2.499, -1.623, 10.301], [-2.499, -4.87, 10.301], [0.0, -8.117, 8.505], [0.0, -11.364, 8.505], [0.0, -1.623, 8.505], [0.0, -4.87, 8.505], [-2.499, -6.494, 7.654], [-2.499, -9.74, 7.654], [-2.499, -12.987, 7.654], [-2.499, -3.247, 7.654]]}}, {"contact_thickness": "10 planes", "contact_strains": [0.0193, -0.0057], "area_A2": 64.92, "weight": 0.5, "values": {"electron_barrier_eV": 1.864, "hole_barrier_eV": 3.757, "work_function_of_slab_underside_eV": 3.98, "vacuum_level_change_on_adding_sheet_eV": -0.808, "rigid_work_of_separation_J_per_m2": 1.249, "spacing_between_outer_planes_A": 2.406}, "largest_force_eV_per_A": 0.033, "structure_from_learned_potential": {"cell_A": [[-4.999, 0.0, 0.0], [0.0, -12.987, 0.0], [0.0, 0.0, 29.714]], "symbols": ["B", "N", "B", "N", "B", "N", "B", "N", "B", "N", "B", "N", "B", "N", "B", "N", "B", "N", "B", "N", "B", "N", "B", "N", "Hf", "Hf", "Hf", "Hf", "Hf", "Hf", "Hf", "Hf", "Hf", "Hf", "Hf", "Hf", "Hf", "Hf", "Hf", "Hf", "Hf", "Hf", "Hf", "Hf", "Hf", "Hf", "Hf", "Hf", "Hf", "Hf", "Hf", "Hf", "Hf", "Hf", "Hf", "Hf", "Hf", "Hf", "Hf", "Hf", "Hf", "Hf", "Hf", "Hf"], "positions_A": [[-7.49, -10.738, 22.697], [-7.491, -9.296, 22.662], [-4.99, -10.739, 22.666], [-4.991, -9.294, 22.613], [-6.245, -8.574, 22.653], [-6.243, -7.131, 22.684], [-7.491, -6.408, 22.704], [-7.49, -4.969, 22.714], [-3.738, -8.574, 22.652], [-3.739, -7.131, 22.683], [-4.991, -6.409, 22.702], [-4.991, -4.964, 22.693], [-6.245, -4.247, 22.705], [-6.241, -2.803, 22.694], [-7.489, -2.079, 22.704], [-7.489, -0.64, 22.698], [-3.737, -4.247, 22.706], [-3.739, -2.803, 22.696], [-4.99, -2.081, 22.684], [-4.989, -0.636, 22.657], [-6.244, 0.084, 22.689], [-6.241, 1.528, 22.697], [-3.736, 0.083, 22.688], [-3.739, 1.528, 22.696], [0.002, -0.006, 18.762], [0.008, -3.233, 18.752], [0.014, -6.493, 18.758], [0.011, -9.733, 18.766], [-2.496, -11.358, 17.892], [-2.497, -1.614, 17.898], [-2.493, -4.866, 17.907], [-2.492, -8.114, 17.908], [0.0, -11.364, 16.108], [0.0, -1.623, 16.108], [0.0, -4.87, 16.108], [0.0, -8.117, 16.108], [-2.499, -9.74, 15.183], [-2.499, 0.0, 15.183], [-2.499, -3.247, 15.183], [-2.499, -6.494, 15.183], [0.0, -9.74, 13.322], [0.0, -12.987, 13.322], [0.0, -3.247, 13.322], [0.0, -6.494, 13.322], [-2.499, -8.117, 12.438], [-2.499, -11.364, 12.438], [-2.499, -1.623, 12.438], [-2.499, -4.87, 12.438], [0.0, -8.117, 10.579], [0.0, -11.364, 10.579], [0.0, -1.623, 10.579], [0.0, -4.87, 10.579], [-2.499, -6.494, 9.663], [-2.499, -9.74, 9.663], [-2.499, -12.987, 9.663], [-2.499, -3.247, 9.663], [0.0, -6.494, 7.87], [0.0, -9.74, 7.87], [0.0, -12.987, 7.87], [0.0, -3.247, 7.87], [-2.499, -4.87, 7.0], [-2.499, -8.117, 7.0], [-2.499, -11.364, 7.0], [-2.499, -1.623, 7.0]]}, "structure_after_dft": {"cell_A": [[-4.999, 0.0, 0.0], [0.0, -12.987, 0.0], [0.0, 0.0, 29.714]], "symbols": ["B", "N", "B", "N", "B", "N", "B", "N", "B", "N", "B", "N", "B", "N", "B", "N", "B", "N", "B", "N", "B", "N", "B", "N", "Hf", "Hf", "Hf", "Hf", "Hf", "Hf", "Hf", "Hf", "Hf", "Hf", "Hf", "Hf", "Hf", "Hf", "Hf", "Hf", "Hf", "Hf", "Hf", "Hf", "Hf", "Hf", "Hf", "Hf", "Hf", "Hf", "Hf", "Hf", "Hf", "Hf", "Hf", "Hf", "Hf", "Hf", "Hf", "Hf", "Hf", "Hf", "Hf", "Hf"], "positions_A": [[-7.498, -10.255, 21.903], [-7.498, -8.866, 21.528], [-4.999, -10.285, 21.988], [-4.999, -8.909, 21.61], [-6.24, -8.152, 21.288], [-6.229, -6.676, 21.564], [-7.498, -5.961, 21.656], [-7.498, -4.549, 21.944], [-3.758, -8.152, 21.288], [-3.768, -6.676, 21.564], [-4.998, -5.96, 21.772], [-4.998, -4.51, 21.819], [-6.267, -3.799, 21.89], [-6.252, -2.368, 21.826], [-7.498, -1.64, 21.893], [-7.498, -0.196, 22.054], [-3.73, -3.799, 21.89], [-3.745, -2.368, 21.827], [-4.998, -1.603, 21.531], [-4.998, -0.134, 21.78], [-6.263, 0.556, 22.002], [-6.258, 1.996, 22.075], [-3.734, 0.556, 22.002], [-3.739, 1.996, 22.075], [-0.0, -0.119, 19.315], [-0.0, -3.073, 19.486], [-0.001, -6.592, 19.34], [-0.0, -9.609, 19.364], [-2.5, -11.36, 18.305], [-2.5, -1.654, 18.348], [-2.5, -4.877, 18.335], [-2.5, -8.195, 18.648], [0.0, -11.364, 16.65], [0.0, -1.623, 16.65], [0.0, -4.87, 16.65], [0.0, -8.117, 16.65], [-2.499, -9.74, 15.725], [-2.499, 0.0, 15.725], [-2.499, -3.247, 15.725], [-2.499, -6.494, 15.725], [0.0, -9.74, 13.887], [0.0, -12.987, 13.887], [0.0, -3.247, 13.887], [0.0, -6.494, 13.887], [-2.499, -8.117, 12.98], [-2.499, -11.364, 12.98], [-2.499, -1.623, 12.98], [-2.499, -4.87, 12.98], [0.0, -8.117, 11.13], [0.0, -11.364, 11.13], [0.0, -1.623, 11.13], [0.0, -4.87, 11.13], [-2.499, -6.494, 10.241], [-2.499, -9.74, 10.241], [-2.499, -12.987, 10.241], [-2.499, -3.247, 10.241], [0.0, -6.494, 8.444], [0.0, -9.74, 8.444], [0.0, -12.987, 8.444], [0.0, -3.247, 8.444], [-2.499, -4.87, 7.596], [-2.499, -8.117, 7.596], [-2.499, -11.364, 7.596], [-2.499, -1.623, 7.596]]}}], "notes_on_the_results": {"notes": ["in the first cell, the atoms of the sheet's lowest plane lie from 1.90 to 2.71 Å over the contact's top plane, and the barriers are means over places that differ by up to 0.29 eV", "in the second cell, the atoms of the sheet's lowest plane lie from 1.91 to 2.70 Å over the contact's top plane, and the barriers are means over places that differ by up to 0.30 eV", "the sheet is chemically bound, by over 1 J/m², so mixed states may lie in its gap, and the barriers only say where the free sheet's edges would lie"]}, "run_times": ["starting structure from the learned potential PET-MAD, 2 runs (56 to 64 atoms): 50 to 53 s each on 16 vCPUs (AMD EPYC).", "r²SCAN+rVV10 relaxation in our DFT code, 4 runs (56 to 64 atoms): 324 to 2,530 s each on 16 vCPUs (AMD EPYC).", "r²SCAN+rVV10 single point in our DFT code, 2 runs (56 to 64 atoms): 136 to 274 s each on 16 vCPUs (AMD EPYC).", "r²SCAN+rVV10 single points on the whole and its two parts in our DFT code, 2 runs (56 to 64 atoms): 250 to 334 s each on 16 vCPUs (AMD EPYC, Intel Xeon)."]}